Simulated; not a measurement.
{"formula": "ScPd2Al4", "space_group": "Pnma", "property": "optical response and colour of a metal", "method": {"name": "r²SCAN", "program": "dft", "known_error": "In our tests on 21 metals, its reflectance near 633 nm missed the measured one by 4 percentage points in the median, but by 19 to 28 in copper, TiN and AuAl₂, and in an earlier test by 38 in VN."}, "notes": ["The spectrum is that of independent particles, without local fields or spin–orbit coupling. The free electrons' damping isn't calculated, but taken as 0.1 eV. The transitions between bands are smeared by 0.1 eV, and their lifetimes, which would smooth peaks and dips, are left out.", "A reflectance is a flat surface's at normal incidence, and the colour is that of its mirror reflection in daylight. They and ε are means over polarisations. The film is free-standing and has that mean ε, and the sunlight is AM1.5G. The sphere is far smaller than the wavelength, and a value for a range is a mean over photon energy.", "The lowest plasmon is taken as the first energy at which ε₁ rises through zero with an ε₂ under 2, or under 5 if that zero is sharp. The strongest peak of energy loss can lie far higher. Over 8 eV ε₁ often grazes zero, so the plasmon can be many eV wide, and another zero could have counted. Its energy hasn't been tested against measurement."], "values": {"unscreened_plasma_energy_of_free_electrons_eV": 4.29, "least_unscreened_plasma_energy_over_polarisations_eV": 2.24, "polarisation_of_plasmon_and_onset": "along b", "lowest_plasmon_eV": 16.15, "interband_onset_eV": null, "reflectance_percent": {"450 nm": 51, "550 nm": 50, "633 nm": 53, "650 nm": 54}, "permittivity_at_633_nm": {"ε1": -2.7, "ε2": 17}, "interband_ε2": {"0.5 eV": 70, "0.75 eV": 44, "1 eV": 36, "1.25 eV": 27, "1.5 eV": 20, "2 eV": 16, "3 eV": 14, "5 eV": 7.3}, "plasmonic_quality_−ε1/ε2_at_633_nm": 0.16, "colour_CIELAB": {"L*": 77, "a*": 2, "b*": 0, "C*": 2}, "sunlight_absorbed_by_an_opaque_piece_percent": 39, "daylight_through_a_10_nm_film_percent": 28, "width_of_hyperbolic_range_eV": 0.0, "absorption_of_a_small_sphere_in_water_um2_per_um3": {"400 to 700 nm": 17, "700 to 1350 nm": 5.7}, "mean_interband_ε2_from_800_to_2500_nm": 37}, "structure": {"cell": {"a": 16.821, "b": 4.208, "c": 6.552}, "sites": [["Sc", "4c", 0.1414, 0.25, 0.0219], ["Pd", "4c", 0.2154, 0.25, 0.538], ["Pd", "4c", 0.4608, 0.25, 0.743], ["Al", "4c", 0.0681, 0.25, 0.486], ["Al", "4c", 0.3069, 0.25, 0.2398], ["Al", "4c", 0.3133, 0.25, 0.8289], ["Al", "4c", 0.4653, 0.25, 0.3533]], "relaxed_in": "r²SCAN", "starting_structure": "a guess, made by putting other elements into a known structure and scaling its cell"}, "ground_state": {"method": "r²SCAN", "program": "dft", "energy_above_hull_meV_per_atom": 45, "magnetic_order": "none"}, "notes_on_the_results": {"notes": ["The free electrons' plasma energy is 4.29 eV (2.2 along a, 6.1 along b and 3.5 along c). The plasmon is given for light polarised along b, where the crystal conducts best. That polarisation's ε₁ first rises through zero at 2.02 eV, but with an ε₂ of 11 that is too damped to count as a plasmon. The lowest zero that is sharp, or has little loss, is the plasmon at 16.15 eV.", "For light polarised along b, the ε₂ of the transitions between bands is already over 1 at 0.3 eV, the lowest energy that is looked at, so no onset is given. A clear window, in which it stays under 1 just above the plasmon, is looked for only where the plasmon lies under 5 eV.", "At 633 nm, by axis, ε is −1.6 + 21i along a, −0.70 + 11i along b and −5.9 + 18i along c. Depending on the polarisation, it reflects 56% along a, 45% along b and 59% along c, a contrast of 14 points.", "The absorption of a small sphere of it in water has no strong, clear peak between 0.5 and 5 eV, but rises to 73 μm² per μm³ by 5 eV. The sphere's plasmon needs ε₁ near −3.5 and a small ε₂.", "From 2.03 eV to 3.21 eV, ε₁ is negative for one polarisation and positive for another, and that is the widest of several such stretches. But to count as hyperbolic it has to be larger in size than ε₂ in both, and no such range is 0.05 eV wide. Within that stretch it comes nearest at 2.31 eV, where ε is −1.6 + 17i along a, 1.7 + 13i along b and −2.2 + 16i along c."]}, "run_times": {"this_property": ["r²SCAN single point with independent-particle optics (28 atoms, 140 k-points, 70-point k-mesh for the optics, 322 bands, k·p interpolation between the k-points): 2.7 min on 16 vCPUs (Intel Xeon)."]}}